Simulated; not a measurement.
{"formula": "Rb4AgAuSb2", "space_group": "C2/m", "property": "electric field gradients and quadrupole couplings", "method": {"name": "r²SCAN+rVV10", "program": "dft", "known_error": "These runs use's own PAW data, which differ from the ground state's."}, "notes": ["The gradients are for atoms at rest. Vzz is the tensor's principal value of largest size. A coupling is the size of eQVzz/h, for the isotope's tabulated quadrupole moment Q (Stone, IAEA, INDC(NDS)-0833, 2021).", "Spin–orbit coupling is left out, which can move the gradients at and beside Au and Sb. In our tests it moved some heavy elements' by next to nothing, and Bi's in Bi₂Se₃ by over half.", "The remaining notes are on the crystal's structure and ground state.", "The gap in r²SCAN+rVV10 is typically 20 to 30% too narrow, by our tests."], "structure": {"cell": {"a": 8.196, "b": 10.88, "c": 6.551, "beta": 90.51}, "sites": [["Rb", "8j", 0.1587, 0.3308, 0.7459], ["Ag", "2a", 0, 0, 0], ["Au", "2c", 0, 0, 0.5], ["Sb", "4i", 0.258, 0, 0.7504]], "relaxed_in": "r²SCAN+rVV10", "starting_structure": "a calculated one from the Open Quantum Materials Database"}, "values": {"sites": {"Rb": {"Vzz_1e21_V_per_m2": -2.04, "asymmetry": 0.24, "isotope": "87Rb", "quadrupole_coupling_size_MHz": 6.58, "highest_NQR_line_MHz": 3.32}, "Ag": {"Vzz_1e21_V_per_m2": -19.4, "asymmetry": 0.06}, "Au": {"Vzz_1e21_V_per_m2": -48.1, "asymmetry": 0.02, "Vzz_axis": "towards a neighbouring Sb", "isotope": "197Au", "quadrupole_coupling_size_MHz": 636, "highest_NQR_line_MHz": 318}, "Sb": {"Vzz_1e21_V_per_m2": -11.7, "asymmetry": 0.71, "isotope": "121Sb", "quadrupole_coupling_size_MHz": 154, "highest_NQR_line_MHz": 42.7}}}, "ground_state": {"method": "r²SCAN+rVV10", "program": "dft", "energy_above_hull_meV_per_atom": 0, "magnetic_order": "none"}, "notes_on_the_results": {"notes": ["By Löwdin's projections in the DFT code, Au's d orbitals hold 9.80 electrons, and dxy + dx²−y² − (dxz + dyz)/2 − dz² is +0.15, with z along the axis of Vzz. These counts move charge from anions to cations, so they compare only between sites with like neighbours, and to about 0.03 electron. A positive imbalance makes Vzz more positive, but uneven p orbitals, which aren't counted, often outweigh it.", "The gradient at Au is less sure than the known error says. Those of linear gold(I) were 11 to 38% too small, and those of square-planar gold(III) up to 1.9 mm/s off, most of all where the measured one is near zero."]}, "run_times": {"this_property": ["r²SCAN+rVV10 single point with electric field gradients (8 atoms, 144 k-points): 23 s on 4 vCPUs (Intel Xeon).", "r²SCAN+rVV10 single point (8 atoms, 144 k-points): 44 s on 4 vCPUs (Intel Xeon).", "Together these used 4.5 vCPU-minutes."]}}